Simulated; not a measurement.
{"material": "amorphous Hf₀.₇Si₀.₃O₁.₄₅N₀.₃₆ on GaN", "family": "amorphous insulators on GaN and silicon carbide", "design": {"channel": "GaN", "host": "Hf", "guest": "Si", "share": 0.3, "nitrogen": 0.2}, "what": "band alignment of amorphous Hf₀.₇Si₀.₃O₁.₄₅N₀.₃₆ on GaN(0001)", "method": "The line-up is the mean of 10 stacks in r²SCAN, and the insulator's edges are the median of 6 vibrating cells in dielectric-dependent PBE0. All were quenched with the learned potential PET-MAD. The channel's edges are HSE06's, with spin–orbit coupling. The code is our DFT code, but for the channel's lattice and spin–orbit shift and the permittivity, which are VASP's. The interfaces are abrupt, with no interlayer. A stack has a gap if r²SCAN gives it over 0.3 eV at its one k-point. The others are averaged in, and the barriers are unsound if they are the majority. The optical permittivity is from r²SCAN in VASP.", "check_against_measurements": {"summary": "Barriers for holes were compared with 18 photoemission values from three groups, mostly of simple oxides on GaN. A change of insulator within one group's values was 0.63 eV off, against 1.03 eV for predicting no change, but among the metal oxides alone it was hardly better than predicting no change. Barriers for electrons failed the same check (1.6 eV off, no better than no change), and oxynitrides, the interface's own dipole and the other properties are unchecked.", "properties": {"barrier for holes": {"bar": "missed, with an error in a change of 0.63 eV, where 0.5 was allowed and predicting no change gives 1.03", "least_change_taken_as_resolved": "0.65 eV"}}, "failed": {"barrier for electrons": "an error in a change of 1.63 eV, against a bar of 0.50 and 1.60 for predicting no change"}}, "known_limit": "Against 12 measured cases on GaN and SiC, ten of this method's conduction edges were within about 0.8 eV, as often high as low. MgO's was about 3 eV too low, and that of an oxide of Al and Ti 1.5 eV too high. So a change in the barrier for electrons between insulators was no better than predicting none.", "caveats": ["By our own rule, a cell is partly crystallised if its cations' strongest Bragg peak is over half a perfect crystal's. Glassy ones have 0.15 to 0.4 of it, and some lie between.", "The hybrid's gaps of these glasses can miss those of real films by about 2 eV either way. Silica's is 9.9 eV against a measured 8.9 (Afanas'ev and Stesmans, 2000), and MgO's barriers on GaN are 2.3 eV for holes and 0.1 for electrons, against a measured 1.2 and 2.8 (Supardan and colleagues, 2019)."], "against_photoemission": "This very pair wasn't compared. In the check's HfO₂ on GaN, the barrier for holes is 0.31 eV above the median of 2 series of measurements (whose values span 1.3 eV). Nitrogen moves the valence edge, and this design may miss by another amount.", "percent_of_stacks_with_a_gap": 100.0, "channel_gap_ev": 3.154, "values": {"electron_barrier_ev": 2.12, "hole_barrier_ev": -0.006, "insulator_gap_ev": 5.268, "density_g_cm3": 7.273, "optical_permittivity": 4.013}, "standard_errors_of_sampling": {"electron_barrier_ev": 0.15, "hole_barrier_ev": 0.142, "insulator_gap_ev": 0.143, "density_g_cm3": 0.105, "optical_permittivity": 0.07}, "partly_crystallised_but_counted_with_the_rest": {"stacks": "0 of 10", "cells_of_the_glass": "0 of 6"}, "definitions": "The barrier for holes is the channel's valence edge less the insulator's, and that for electrons is the insulator's conduction edge less the channel's. By our own rule, the glass's valence edge passes over one filled level for every 20 anions, which in oxides usually puts it 0.2 to 0.7 eV under the highest, and with nitrogen can put it further. Its conduction edge passes over up to as many empty levels that are spread over fewer than ten atoms.", "run_times": ["r²SCAN and HSE06 on the channel's crystal in our DFT code (4 atoms): 11 s on 16 vCPUs (Intel Xeon).", "melt, quench and vibrations of the glass with PET-MAD, 6 runs (104 atoms): 2,120 to 2,513 s each on 4 vCPUs (AMD EPYC).", "r²SCAN relaxation of the glass in our DFT code, 6 runs (104 atoms): 270 to 1,382 s each on 16 vCPUs (Intel Xeon).", "levels of the glass in our DFT code, once with HSE06 and twice with dielectric-dependent PBE0, 6 runs (104 atoms): 652 to 1,276 s each on 16 vCPUs (Intel Xeon).", "melt and quench of the insulator on the channel with PET-MAD, 10 runs (289 atoms): 601 to 1,875 s each on 16 vCPUs (AMD EPYC, Intel Xeon).", "r²SCAN relaxation of the stack in our DFT code, 10 runs (379 atoms): 541 to 1,577 s each on 16 vCPUs (Intel Xeon)."]}